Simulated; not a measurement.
{"formula": "ScZrFe", "space_group": "C2/m", "property": "relaxed structure and formation energy", "method": {"name": "r²SCAN", "program": "dft", "known_error": "On magnetic metals in our tests, it missed measured formation enthalpies by 0.08 eV per atom and volumes by 2% on average. Its competing phases and elements may have used any of our builds. Put on one zero, their energies agreed within 0.13 meV per atom in nine of ten, but about one magnetic run in fifty ended in another state."}, "notes": ["A learned potential took the relaxation's first steps, and DFT finished it. No distortion of lower symmetry was looked for, except any that an order of spins or orbitals brings, so the crystal may be unstable against one.", "The hull is built from a list of measured and predicted phases of these elements, in the same method. Most of those were relaxed by a learned potential and then loosely by DFT, which in a few left the potential's cell as it was.", "In our tests the cohesive energies of 22 transition metals missed by 0.4 eV per atom on average, and a compound carries its elements' errors in proportion.", "The states at the Fermi level are averaged over about 0.1 eV.", "The formation energy is relative to hcp Sc (ferromagnetic in r²SCAN, unlike the real metal; the moments lower that metal by about 40 meV per Sc atom), ω-Zr (lower in r²SCAN than its usual form) and ferromagnetic bcc Fe.", "Our list of phases has no other structure of this formula, so none was compared.", "r²SCAN puts the magnetic metals Cr, Fe and Co too low in energy beside many of their compounds, so one that has been made can seem unstable, most of all where that element is among its competing phases. In our tests, the formation energies of CoSb, Co₂P, Zr₂Co, HfCo₂, FeGe, FeSi and Cr₃Si lay about 0.1 to 0.2 eV per atom above measured ones, but those of Pt's alloys with Cr or Fe (CrPt₃, FePt, FePt₃ and Fe₃Pt) lay about as far below.", "r²SCAN can give a metal moments that are too large, or that the real one lacks, and can choose the wrong order."], "structure": {"cell": {"a": 11.26, "b": 3.381, "c": 7.627, "beta": 125.08}, "sites": [["Sc", "4i", 0.1631, 0, 0.0743], ["Zr", "4i", 0.4055, 0, 0.6217], ["Fe", "4i", 0.1109, 0, 0.6652]], "relaxed_in": "r²SCAN", "before_relaxation": {"source": "a calculated one from the Alexandria database", "space_group": "C2/m", "cell": {"a": 10.985, "b": 3.253, "c": 7.416, "beta": 121.58}, "sites": [["Sc", "4i", 0.1615, 0, 0.0666], ["Zr", "4i", 0.409, 0, 0.6137], ["Fe", "4i", 0.1296, 0, 0.6813]]}}, "values": {"formation_energy_eV_per_atom": 0.023, "energy_above_hull_meV_per_atom": 134, "cohesive_energy_eV_per_atom": 4.77, "band_gap_eV": 0.0, "states_at_fermi_level_per_eV_per_atom": 0.82, "unenhanced_sommerfeld_coefficient_mJ_per_K2_per_mol_of_atoms": 1.92, "density_g_per_cm3": 5.37, "volume_Å3_per_atom": 19.8, "magnetic_order": "antiferromagnetic", "kind_of_order_is_decided_in_this_method": true, "net_moment_μB_per_formula_unit": 0.0, "dimensions_of_bonding": 3, "is_polar": false, "nearest_neighbours_Å": {"Fe–Fe": 2.31, "Zr–Fe": 2.69, "Sc–Fe": 2.73}, "neighbours": {"Sc": "3 Fe (2 at 2.73 and 1 at 2.82 Å), 5 Sc (1 at 3.16, 2 at 3.24 and 2 at 3.38 Å) and 5 Zr (2 at 3.30, 2 at 3.42 and 1 at 3.43 Å)", "Zr": "4 Fe (2 at 2.69 and 2 at 2.73 Å), 5 Sc (2 at 3.30, 2 at 3.42 and 1 at 3.43 Å) and 4 Zr (2 at 3.33 and 2 at 3.38 Å)", "Fe": "1 Fe at 2.31 Å, 4 Zr (2 at 2.69 and 2 at 2.73 Å) and 3 Sc (2 at 2.73 and 1 at 2.82 Å)"}, "lowest_mixture_of_other_formulas": [{"formula": "ScZrFe4", "space_group": "F-43m", "share_of_atoms": 0.5, "formation_energy_eV_per_atom": -0.211, "structure_is_from": "the Materials Project"}, {"formula": "ScZr8", "space_group": "P6/mmm", "share_of_atoms": 0.281, "formation_energy_eV_per_atom": -0.02, "structure_is_by_analogy": true}, {"formula": "Sc", "share_of_atoms": 0.219}], "energy_above_that_mixture_meV_per_atom": 134}, "run_times": {"relaxation_and_ground_state": ["The learned potential PET-OMat, first guess at the structure, which DFT may not use (6 atoms): 7 s on 4 vCPUs (AMD EPYC).", "r²SCAN single point, 4 runs (6 atoms): from 12 s (400 k-points, light settings) to 32 s (400 k-points, spin-polarised, light settings) on 4 vCPUs, summing to 84 s.", "r²SCAN single point, 20 runs (spin-polarised): from 7 s (6 atoms, 450 k-points, light settings) to 48 s (12 atoms, 240 k-points, light settings) on 16 vCPUs, summing to 6.3 min.", "r²SCAN relaxation, 3 runs (spin-polarised): from 23 s (6 atoms, 375 k-points, 9 steps) to 73 s (12 atoms, 180 k-points, 9 steps) on 16 vCPUs (AMD EPYC), summing to 2.1 min.", "r²SCAN single point, 3 runs (6 atoms, spin-polarised, light settings): from 12 s (384 k-points) to 25 s (375 k-points) on 16 vCPUs, summing to 53 s.", "r²SCAN single point with band energies (12 atoms, 450 k-points, bands at 264 k-points, spin-polarised): 3.0 min on 16 vCPUs (Intel Xeon).", "Together these used 3.4 vCPU-hours."]}}